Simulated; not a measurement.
{"formula": "Ti2FePtSb2", "space_group": "I-42d", "property": "point defect", "of": {"defect": "interstitial H"}, "method": {"name": "r²SCAN supercell at one k-point, searched from several starting structures in PBEsol, corrected for its size, and set against HSE06's band edges", "program": "VASP 6.6.1, with our DFT code for the band edges and the permittivity, and pydefect 0.10.1 for the correction", "known_error": "Hydrogen's levels were 0.07 eV from measured ones on average in eight semiconductors; formation energies were 0.5 eV off for Schottky and Frenkel pairs, nearly all in halides, and a like calculation of neutral oxygen vacancies was 0.8 eV off."}, "notes": ["Charges from +1 to −1 were calculated, in a supercell of 60 atoms whose images lie 11.3 Å apart. There, at one mean-value k-point, away from Γ, VASP relaxed 15 defect structures with PBEsol, and then, with r²SCAN, the best at each charge that the defect held. A relaxation stops, often at its first step in the second functional, once it is predicted to gain under 4 meV more in the first or 8 meV in the second, and that gain is counted. One that runs out of steps may have up to 50 meV left. The size correction (after Kumagai and Oba) uses a static permittivity of 32 to 34 by axis.", "H₂ is taken as no richer than at 1000 K and 1 bar, and all else is at 0 K.", "Only its likeliest places were calculated, so a lower one may have been missed. Only the nearest neighbours are listed, so longer bonds may be left out. HSE06 may make the gap of a non-magnetic compound of Fe far too wide, as it does pyrite's by over 1 eV, so levels may lie nearer one edge or both than is given. The edges' error also passes into the formation energies of charged states, and of those with a shallow or localised carrier."], "caution": "The crystal's structure or ground state is in some doubt; see the notes after the results.", "structure": {"cell": {"a": 6.056, "c": 11.966}, "sites": [["Ti", "8d", 0.2374, 0.25, 0.125], ["Fe", "4a", 0, 0, 0], ["Pt", "4b", 0, 0, 0.5], ["Sb", "8d", 0.769, 0.25, 0.125]], "relaxed_in": "r²SCAN", "starting_structure": "a calculated one from the Open Quantum Materials Database"}, "values": {"host_band_gap_eV": 1.59, "stable_charges": [1, -1], "transition_levels": [{"charges": "+1/-1", "above_valence_band_eV": 1.22, "below_conduction_band_eV": 0.37}], "formation_energy_with_fermi_level_at_valence_band_top_eV": {"+1": 0.48, "-1": 2.93}, "formation_energy_with_fermi_level_in_mid_gap_eV": 1.28, "growth_for_these_energies": {"favours_the_defect": "most", "chemical_potentials_from_elements_at_0_K_eV": {"H": -0.71}, "in_equilibrium_with": ["H₂ gas at 1000 K and 1 bar"]}}, "ground_state": {"method": "r²SCAN", "program": "our DFT code", "energy_above_hull_meV_per_atom": 0, "magnetic_order": "none"}, "notes_on_the_results": {"notes": ["Aligned by the mean electrostatic potential, HSE06's valence-band top lies 0.26 eV below r²SCAN's, and its conduction-band bottom 0.29 eV above r²SCAN's, whose gap is 1.05 eV with the supercell's settings. These values leave out spin–orbit coupling, which narrows the ground state's gap by 0.05 eV. Unless it is said below, a deep level stays put while those edges move, so its depth changes by that edge's shift.", "The level (+1/−1) takes more than one electron at once (negative U), and there the charge 0 lies 0.36 eV higher by a hydrogen-like estimate.", "At a charge of +1, it has 1 Fe at 1.54 Å. At a charge of −1, it has 1 Ti at 1.71 Å.", "The remaining notes are on the crystal's structure and ground state.", "Without spin–orbit coupling, a narrow gap in r²SCAN of a compound of Sb, Te, Hg or Tl can be too wide as well as too narrow."]}, "run_times": {"this_property": ["Our DFT code, r²SCAN single point (12 atoms, 75 k-points): 9 s on 4 vCPUs (AMD EPYC).", "Our DFT code, HSE06 single point with band energies (12 atoms, 75 k-points, bands at 4 k-points): 1.8 min on 16 vCPUs (AMD EPYC).", "Our DFT code, r²SCAN single point with band energies (12 atoms, 5×5×5 k-mesh, bands at 4 k-points): 9 s on 4 vCPUs (AMD EPYC).", "Our DFT code, r²SCAN DFPT Γ-point phonons, permittivity and Born charges with their ground state (12 atoms, 5×5×5 k-mesh, further k-points of its own for the field's response): 55 s on 16 vCPUs (AMD EPYC).", "pydefect, finite-size charge corrections, 14 runs: 2 to 3 s each on 4 vCPUs (AMD EPYC), summing to 34 s.", "Its runs, timed or not, include those on the perfect crystal, and any on an element, but not those behind its hull of competing phases."]}}